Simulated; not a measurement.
{"formula": "Ca8Mn5Ti3O24", "space_group": "P4/mmm", "property": "band gap", "method": {"name": "HSE06, without phonons or spin–orbit coupling", "program": "dft", "known_error": "In our tests on 44 magnetic insulators of 3d metals, HSE06 missed the measured gap, mostly an edge of absorption, by 0.7 eV on average, and was usually too wide."}, "notes": ["Whether the gap is direct is left open, since the calculated cell is nearly 4 copies of a smaller one, whose bands it folds together.", "The remaining notes are on the crystal's structure and ground state.", "r²SCAN+U can choose the wrong magnetic order, or give one to a crystal that really has none."], "structure": {"cell": {"a": 7.557, "c": 7.55}, "sites": [["Ca", "8r", 0.2481, 0.2481, 0.2442], ["Mn", "1a", 0, 0, 0], ["Mn", "1b", 0, 0, 0.5], ["Mn", "1c", 0.5, 0.5, 0], ["Mn", "2f", 0, 0.5, 0], ["Ti", "1d", 0.5, 0.5, 0.5], ["Ti", "2e", 0, 0.5, 0.5], ["O", "2g", 0, 0, 0.2486], ["O", "2h", 0.5, 0.5, 0.2446], ["O", "4i", 0, 0.5, 0.2446], ["O", "4l", 0.2495, 0, 0], ["O", "4m", 0.2456, 0, 0.5], ["O", "4n", 0.2496, 0.5, 0], ["O", "4o", 0.2494, 0.5, 0.5]], "relaxed_in": "r²SCAN+U (U = 1.7 eV on Mn and 1.4 eV on Ti)", "starting_structure": "a calculated one from the Materials Project"}, "values": {"band_gap_eV": 1.84, "gap_type": null, "least_direct_gap_eV": null, "sizes_of_the_largest_moments_within_atomic_spheres_μB": {"Mn": 2.52}}, "ground_state": {"method": "r²SCAN+U", "program": "dft", "energy_above_hull_meV_per_atom": 61, "band_gap_eV": 0.79, "magnetic_order": "ferrimagnetic"}, "run_times": {"this_property": ["HSE06 single point with band energies (40 atoms, 3×3×3 k-mesh, bands at 4 k-points, spin-polarised): 80 s on 32 vCPUs (Intel Xeon)."]}}